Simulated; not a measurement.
{"molecule": "CuCp(PH3)", "what": "The cross section and rate for the ionisation of (cyclopentadienyl)(phosphine)copper by electrons, with its polarisability, in the gas", "formula": "C5H8CuP", "ligands": {"Cp": "cyclopentadienyl", "PH3": "phosphine"}, "about": "Each species is calculated as one molecule in vacuum, in its lowest form found. Molecules are chosen to fill series, and some have never been made.", "series": ["The ions of MCp(PH3), in the gas", "The ions of Cu(PH3)X, in the gas", "The ions of CuCpL (L neutral), in the gas"], "method": {"structure": "The lowest form found of the neutral, a singlet, from starts that the learned potential OrbMol-v2 proposed. It was relaxed in ωB97X-D3(BJ), in PySCF.", "cross_section": "The binary-encounter-Bethe (BEB) model of Kim and Rudd (Phys. Rev. A 50, 3954), a formula with no fitted constant, on the binding and kinetic energies of Hartree–Fock orbitals from PySCF 2.15.1. Those are in def2-TZVP. The level with the largest share (96%) of the orbital that ωB97X-D3(BJ)'s ion lacks is moved to ωB97M-V's vertical ionisation energy, as is any that lies above that, and the others keep Hartree–Fock's energies, which are often too deep. The rates depend strongly on those levels, so they're rougher than the peak. It's the total over all the ions that a collision gives, but leaves out excitation followed by autoionisation. Orbitals of like energies are listed together. Atoms beyond Ne have that basis uncontracted, and SBKJC core potentials, after Huo and Kim (Chem. Phys. Lett. 319, 576). Ionisation from those cores is left out.", "on_G₀W₀'s_levels": "The same sum, on ωB97X-D3(BJ)'s orbitals in that basis, with their binding energies from PySCF's G₀W₀ (density-fitted, by analytic continuation), and with no level moved. Each estimates a band of the photoelectron spectrum, without spin–orbit coupling, though beyond about 20 eV a real band often breaks up into satellites. Levels that DFT puts deeper than 40 eV only keep DFT's energies, and are marked so. A level's make-up is Löwdin's, in the free atoms' orbitals.", "dipole_and_polarisability": "ωB97M-V without its VV10 term, in PySCF, with all electrons in x2c-TZVPPall and diffuse functions. The polarisability is the electronic part alone, from the dipole in small static fields."}, "checks_against_measurements": ["On 1 measured peak cross section of a transition metal's compound, BEB on Hartree–Fock's levels is off by 0.30 Å² (2.0%), but that is too few to judge. BEB on G₀W₀'s levels is off by 9.7%.", "The rates, and the cross sections away from the peak, aren't checked.", "On 23 measured first photoelectron bands of transition metals' compounds (mostly closed shells), G₀W₀ is off by a mean of 0.25 eV (2.6%) and at most 0.7 eV, which passes the limit of 5% that was set beforehand. Their deeper levels aren't checked.", "On 16 measured polarisabilities (of hydrides, halides, three metallocenes and OsO4), ωB97M-V is off by a mean of 0.31 Å³ (3.6%), which passes the limit of 6% that was set beforehand, as do its trends. It had no case like this one, so this counts as unchecked."], "vertical_ionisation_energy_eV": {"ωB97M-V": 7.4, "PBE0-D3(BJ)": 7.31, "r²SCAN-D4": 7.27, "B2GP-PLYP-D3(BJ)": 7.47, "CCSD(T)": 7.5}, "Hartree–Fock_orbitals_[binding_eV,kinetic_eV,electrons]": [[7.5, 42.0, 4, "moved to the ionisation energy"], [11.3, 106.5, 2], [13.1, 169.5, 8], [13.4, 72.1, 2], [13.7, 129.3, 4], [14.6, 72.3, 4], [14.9, 103.7, 2], [15.6, 34.9, 4], [18.5, 30.3, 2], [19.3, 36.4, 4], [24.5, 11.1, 2], [25.3, 41.7, 4], [31.0, 38.0, 2], [92.1, 137.4, 6], [140.8, 72.2, 2], [304.9, 435.9, 10]], "BEB_cross_section_Å²": {"8 eV": 0.264, "10 eV": 1.19, "12 eV": 2.03, "15 eV": 3.42, "20 eV": 6.44, "30 eV": 11.2, "50 eV": 15.7, "70 eV": 17.0, "100 eV": 17.1, "200 eV": 14.4, "500 eV": 9.05, "1000 eV": 5.67}, "its_peak": {"eV": 84, "Å²": 17.2}, "BEB_rate_coefficient_for_Maxwellian_electrons_m³_per_s": {"kT = 2 eV": {"value": 1.2e-15, "with_the_methods'_highest_and_lowest_ionisation_energies": [1.1e-15, 1.3e-15]}, "kT = 3 eV": {"value": 6.1e-15, "with_the_methods'_highest_and_lowest_ionisation_energies": [5.9e-15, 6.5e-15]}, "kT = 5 eV": {"value": 2.8e-14, "with_the_methods'_highest_and_lowest_ionisation_energies": [2.8e-14, 2.9e-14]}, "kT = 10 eV": {"value": 1.2e-13, "with_the_methods'_highest_and_lowest_ionisation_energies": [1.2e-13, 1.3e-13]}}, "on_G₀W₀'s_levels": {"G₀W₀_levels_[binding_eV,kinetic_eV,electrons,make-up]": [[7.4, 64.2, 4, "83% C 2p"], [9.2, 185.7, 2, "66% Cu 3d"], [9.6, 254.2, 4, "97% Cu 3d"], [10.0, 195.5, 4, "74% Cu 3d, 20% C 2p"], [12.0, 60.8, 2, "37% C 2p, 33% P 3p"], [12.4, 39.6, 4, "77% C 2p"], [13.1, 48.2, 4, "64% C 2p, 26% H 1s"], [13.3, 40.1, 2, "56% C 2p, 21% P 3p"], [14.7, 21.2, 4, "48% H 1s, 46% P 3p"], [16.8, 28.7, 2, "55% C 2p, 30% H 1s"], [17.3, 36.9, 4, "48% C 2p, 25% C 2s"], [21.7, 42.3, 4, "55% C 2s, 30% C 2p"], [21.9, 10.9, 2, "58% P 3s, 36% H 1s"], [26.1, 38.5, 2, "63% C 2s, 25% C 2p"], [79.1, 137.3, 6, "100% Cu 3p", "DFT's"], [122.9, 72.0, 2, "98% Cu 3s", "DFT's"], [279.1, 435.5, 10, "99% C 1s", "DFT's"]], "BEB_cross_section_Å²": {"8 eV": 0.196, "10 eV": 0.926, "12 eV": 1.87, "15 eV": 3.98, "20 eV": 8.11, "30 eV": 14.2, "50 eV": 19.4, "70 eV": 20.7, "100 eV": 20.5, "200 eV": 17.0, "500 eV": 10.6, "1000 eV": 6.6}, "its_peak": {"eV": 78, "Å²": 20.8}, "BEB_rate_coefficient_for_Maxwellian_electrons_m³_per_s": {"kT = 2 eV": 1.1e-15, "kT = 3 eV": 6.4e-15, "kT = 5 eV": 3.3e-14, "kT = 10 eV": 1.5e-13}, "agreement": "Its first level, at 7.39 eV, is within 1% of ωB97M-V's vertical ionisation energy without its spin–orbit shift. Its peak is 21% above that on Hartree–Fock's levels, and its rate at kT = 3 eV is 5% above theirs."}, "in_ωB97M-V": {"dipole_moment_D": 4.02, "mean_polarisability_Å³": 16.0}, "atoms_in_ωB97X-D3(BJ)_Å": "Cu 0.000 0.000 0.000; C -1.478 1.500 -0.666; C -2.165 0.298 -0.319; C -1.934 0.042 1.065; C -1.105 1.085 1.574; C -0.823 1.986 0.504; H -1.477 1.977 -1.646; H -2.779 -0.304 -0.989; H -2.344 -0.789 1.639; H -0.768 1.190 2.605; H -0.234 2.901 0.576; P 1.732 -1.134 -0.498; H 1.593 -2.462 -0.953; H 2.715 -1.377 0.485; H 2.598 -0.679 -1.516", "run_times": ["ωB97X-D3(BJ) relaxations of a neutral species, with its vibrations, and its single points in four functionals and with spin–orbit coupling, and its ions at that structure, its Hartree–Fock orbitals and its dipole in small fields, in PySCF (15 atoms): 555 s on 8 vCPUs (AMD EPYC).", "ωB97X-D3(BJ) single points of a neutral and its cation, with the neutral's Hartree–Fock orbitals and G0W0 levels, in PySCF (15 atoms): 131 s on 8 vCPUs (Intel Xeon)."]}